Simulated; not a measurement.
{"material": "amorphous SiO₂/largely crystalline HfO₂ with an oxide layer of 75% P and 25% Zr", "family": "dipole layers between amorphous silica and largely crystalline hafnia", "design": {"dopant": "Zr", "codopant": "P", "share": 75}, "added_cations_1e14_per_cm2": {"P": 5.44, "Zr": 1.81}, "method": "Learned potentials made this structure. NEP89 quenched the two films, and PET-MAD relaxed them, and then, with every mass set to 25 u, melted the middle of the stack at 5000 K, held it at 3200 K for 4.5 ps, cooled it to 1400 K in 9 ps and then to 100 K, and relaxed it. r²SCAN at 500 eV (PAW, Γ point, dipole correction) then relaxed it for up to 12 steps, towards 0.12 eV/Å. Atoms tagged 0 stayed where the potentials put them, and those tagged 2 moved as one body. The undoped stacks' and crystalline oxides' values were calculated beforehand in the DFT code, with the same PAW files. A threshold shift is the vacuum step of a blank, which is the same stack with a layer of HfO₂, less this stack's. In trials with P alone, no chain of bonds joined the silica to the hafnia in 3 of 16 cells. The shift of such a cell is that of two separate faces with the oxide between them, and not of a bonded gate stack.", "check_against_measurements": "This method missed its check: for six elements, differences between mean shifts were 0.32 V off, where 0.25 was allowed and predicting no change gives 0.44. That supports a large change's direction, and not its size. The other quantities are unchecked. No measured shift was compared for P. No measured shift was compared for Zr.", "limits": "There is no silicon channel, gate metal or fixed charge, and the layer was put at the interface by hand. The potentials have no explicit long-range electrostatics. PET-MAD's energies favour large dipoles more than r²SCAN's do, so it probably exaggerates differences between layers. The slab's free faces can set its gap. The melt's height is fixed by an assumed volume for each oxide, which the added thickness mostly repeats.", "note": "This is one small glass. Its step scatters from glass to glass by 0.6 to 1.2 V, depending on the layer, so only the mean of many is a prediction. A state's shares are as the DFT code divides it among the atoms, and another division would give other shares.", "zero_of_the_shifts": "The blank only adds HfO₂ to HfO₂, which should shift nothing, yet its vacuum step lies 0.26 ± 0.05 V from that of the stack with no layer, for an unknown cause. So the zero of these shifts is unsure by about that much, and those from the blank were mostly more negative than the measured ones.", "threshold_shift_of_all_cells_V": {"mean": -0.471, "standard_error": 0.108, "cells": 128, "mean_from_the_stack_with_no_layer": -0.206}, "r2SCAN": {"vacuum_step_hafnia_less_silica_eV": -0.327, "slab_gap_eV": 3.847, "highest_filled_state_shares": {"O": 0.93, "Si": 0.0, "Hf": 0.06, "P": 0.0, "Zr": 0.0}, "lowest_empty_state_shares": {"O": 0.33, "Si": 0.03, "Hf": 0.01, "P": 0.01, "Zr": 0.62}, "threshold_shift_V": -1.369, "largest_force_left_eV_per_angstrom": 0.775, "dopants": {"P": {"effective_coordination_number": 3.96, "oxygen_bond_angstrom": 1.537, "share_of_its_oxygens_on_Si": 0.12, "share_of_its_oxygens_on_Hf": 0.67}, "Zr": {"effective_coordination_number": 4.5, "oxygen_bond_angstrom": 2.028, "share_of_its_oxygens_on_Si": 0.22, "share_of_its_oxygens_on_Hf": 0.22}}, "Si_O_Si_bridges": 45, "oxygens_on_one_Si": 6, "O_O_bonds": 0}, "structure_from_the_learned_potentials": {"cell_angstrom": [10.5, 10.5, 30.0], "elements": "O O O O O Si Si O O O O O O O Si O O Si O O O Si Si Si Si O O Si O O O Si O Si O O O O O O O Si O O O Si O Si O O Si Si O O Si O Si O O Si Si O O O Si O Si O O Si O Si O O O O Hf Hf O Hf Hf O O O O O O O O Hf O O Hf Hf O Hf O Hf Hf O O O Hf O Hf Hf O Hf O Hf O O O O Hf O Hf Hf O Hf O Hf O Hf O O O O O O O O O O O O O O O Hf Hf Hf O O O O P O O P O P O P O O O O Zr Zr O O O O P O O O O P O", "tags": "000100001100000111100001011101001111100100100110101111101101001110011110211212212211111222212122211111211222112122121222111211122212112221212112111111111111111111111111111", "positions_angstrom": [[8.595, 2.858, 5.154], [7.49, 2.323, 7.465], [4.572, 2.184, 7.749], [4.393, 6.392, 11.969], [8.938, 7.068, 8.406], [7.246, 3.088, 6.056], [4.482, 1.883, 6.16], [7.182, 4.684, 6.338], [8.032, 2.596, 11.829], [4.819, 0.099, 9.335], [0.291, 10.341, 7.819], [3.583, 8.041, 5.703], [9.866, 8.601, 6.113], [5.073, 6.066, 6.267], [10.054, 2.414, 5.757], [0.505, 7.61, 13.53], [1.995, 5.782, 12.47], [4.939, 1.7, 9.226], [3.839, 2.316, 10.236], [5.875, 2.416, 5.476], [7.478, 7.368, 6.304], [3.532, 6.531, 6.307], [8.811, 2.454, 8.387], [4.342, 8.013, 11.885], [6.568, 6.095, 6.841], [8.89, 3.871, 9.116], [2.311, 10.07, 10.319], [3.963, 2.236, 11.856], [2.935, 6.519, 7.827], [3.182, 5.08, 10.084], [10.207, 0.818, 5.419], [3.209, 9.513, 6.29], [3.698, 3.763, 12.342], [10.184, 8.953, 13.305], [0.691, 10.045, 12.579], [2.899, 1.108, 12.373], [9.054, 1.176, 9.32], [2.65, 5.409, 5.493], [6.499, 6.269, 8.462], [6.406, 2.056, 9.851], [4.184, 0.282, 5.915], [2.167, 3.931, 6.034], [0.734, 5.421, 9.375], [8.343, 9.506, 7.932], [10.048, 2.59, 7.367], [7.747, 6.764, 9.47], [5.488, 1.744, 12.243], [9.527, 10.202, 8.829], [8.649, 5.866, 10.493], [0.786, 3.398, 5.331], [3.298, 5.214, 11.71], [2.176, 10.205, 11.949], [9.58, 9.384, 10.203], [4.259, 8.34, 10.295], [1.587, 6.471, 13.909], [2.064, 4.099, 7.668], [3.593, 9.557, 9.425], [2.86, 7.22, 14.646], [1.741, 9.798, 5.695], [9.836, 4.846, 9.992], [8.673, 8.107, 7.137], [3.147, 9.31, 7.893], [0.883, 5.304, 14.754], [5.338, 8.497, 13.08], [8.217, 9.168, 11.101], [3.262, 2.797, 5.629], [2.335, 5.307, 8.739], [7.278, 8.054, 10.355], [7.373, 0.039, 11.352], [6.847, 1.568, 11.349], [8.841, 8.645, 12.471], [0.245, 10.005, 6.229], [3.976, 2.737, 24.779], [7.566, 3.557, 20.832], [5.127, 4.088, 18.894], [1.534, 2.736, 24.839], [0.241, 1.054, 20.518], [2.684, 4.485, 24.414], [9.184, 7.985, 22.825], [1.25, 7.217, 19.796], [0.095, 6.235, 23.315], [9.225, 9.74, 24.775], [6.912, 3.315, 15.323], [4.907, 2.663, 21.072], [2.828, 6.234, 20.63], [4.944, 9.638, 21.203], [10.165, 3.879, 11.305], [9.224, 2.74, 24.777], [6.783, 2.738, 24.832], [2.683, 0.985, 24.413], [6.464, 0.988, 23.014], [8.004, 6.341, 20.772], [7.93, 4.487, 24.406], [4.004, 4.601, 20.617], [1.534, 9.734, 24.838], [0.097, 2.737, 23.309], [9.186, 0.994, 22.821], [0.709, 1.696, 16.908], [4.059, 0.823, 20.635], [4.907, 7.446, 18.619], [9.379, 5.041, 18.738], [0.937, 3.741, 17.252], [2.683, 7.984, 24.415], [8.063, 1.285, 19.326], [9.147, 4.695, 20.681], [5.345, 6.238, 23.305], [6.46, 4.488, 23.015], [7.93, 7.986, 24.407], [5.308, 8.422, 16.348], [9.715, 4.314, 14.98], [3.936, 0.988, 22.827], [5.453, 0.842, 19.082], [6.784, 6.238, 24.83], [3.977, 9.74, 24.784], [8.794, 8.1, 20.771], [3.935, 7.991, 22.828], [4.24, 7.825, 20.591], [7.933, 0.988, 24.404], [1.212, 0.986, 23.023], [0.099, 9.735, 23.308], [0.094, 6.318, 21.192], [6.544, 2.622, 19.577], [1.977, 1.972, 15.134], [5.346, 2.737, 23.306], [7.383, 9.141, 19.933], [2.447, 4.008, 19.294], [2.198, 1.08, 20.403], [1.21, 4.488, 23.028], [1.536, 6.235, 24.845], [3.979, 6.238, 24.781], [10.324, 9.666, 21.178], [6.784, 9.738, 24.833], [5.23, 6.104, 21.162], [2.572, 8.674, 19.928], [9.181, 4.493, 22.822], [3.932, 4.491, 22.825], [9.225, 6.237, 24.786], [0.083, 1.188, 18.616], [1.212, 7.982, 23.026], [7.256, 10.348, 18.407], [5.345, 9.738, 23.309], [9.069, 6.596, 17.626], [10.396, 2.902, 21.171], [6.461, 7.988, 23.016], [3.242, 4.635, 17.0], [3.03, 8.899, 12.522], [7.602, 2.458, 16.368], [8.707, 4.649, 13.21], [9.177, 2.561, 16.206], [5.732, 7.305, 17.347], [7.132, 1.038, 16.539], [2.025, 4.593, 17.934], [7.216, 7.476, 17.677], [9.929, 9.284, 16.208], [8.722, 5.563, 15.991], [7.106, 3.248, 17.661], [8.781, 9.662, 17.126], [3.67, 0.084, 15.213], [4.149, 8.716, 14.698], [5.193, 4.032, 16.853], [0.613, 10.227, 16.336], [9.978, 2.629, 13.49], [10.294, 7.823, 16.413], [2.715, 1.258, 17.303], [3.22, 1.448, 15.85], [9.509, 9.485, 14.697], [9.926, 7.842, 19.095], [5.566, 5.985, 16.583], [1.484, 6.034, 18.138], [9.21, 3.409, 12.456], [4.417, 2.404, 15.839]]}, "structure_after_r2SCAN": {"cell_angstrom": [10.5, 10.5, 30.0], "elements": "O O O O O Si Si O O O O O O O Si O O Si O O O Si Si Si Si O O Si O O O Si O Si O O O O O O O Si O O O Si O Si O O Si Si O O Si O Si O O Si Si O O O Si O Si O O Si O Si O O O O Hf Hf O Hf Hf O O O O O O O O Hf O O Hf Hf O Hf O Hf Hf O O O Hf O Hf Hf O Hf O Hf O O O O Hf O Hf Hf O Hf O Hf O Hf O O O O O O O O O O O O O O O Hf Hf Hf O O O O P O O P O P O P O O O O Zr Zr O O O O P O O O O P O", "tags": "000100001100000111100001011101001111100100100110101111101101001110011110211212212211111222212122211111211222112122121222111211122212112221212112111111111111111111111111111", "positions_angstrom": [[8.595, 2.858, 5.154], [7.49, 2.323, 7.465], [4.572, 2.184, 7.749], [4.511, 6.247, 11.842], [8.938, 7.068, 8.406], [7.246, 3.088, 6.056], [4.482, 1.883, 6.16], [7.182, 4.684, 6.338], [8.1, 2.584, 11.78], [4.898, 0.03, 9.264], [0.291, 10.341, 7.819], [3.583, 8.041, 5.703], [9.866, 8.601, 6.113], [5.073, 6.066, 6.267], [10.054, 2.414, 5.757], [0.624, 7.374, 13.461], [2.095, 5.652, 12.388], [4.984, 1.638, 9.209], [3.885, 2.193, 10.244], [5.875, 2.416, 5.476], [7.478, 7.368, 6.304], [3.532, 6.531, 6.307], [8.811, 2.454, 8.387], [4.485, 7.866, 11.807], [6.568, 6.095, 6.841], [8.894, 3.885, 9.086], [2.414, 9.964, 10.34], [4.041, 2.123, 11.863], [2.935, 6.519, 7.827], [3.216, 4.966, 10.026], [10.207, 0.818, 5.419], [3.209, 9.513, 6.29], [3.794, 3.66, 12.312], [10.367, 8.771, 13.353], [0.867, 9.865, 12.632], [3.014, 0.976, 12.391], [9.06, 1.176, 9.312], [2.65, 5.409, 5.493], [6.499, 6.269, 8.462], [6.456, 1.991, 9.838], [4.184, 0.282, 5.915], [2.167, 3.931, 6.034], [0.746, 5.449, 9.362], [8.343, 9.506, 7.932], [10.048, 2.59, 7.367], [7.762, 6.755, 9.482], [5.576, 1.678, 12.24], [9.527, 10.202, 8.829], [8.673, 5.846, 10.484], [0.786, 3.398, 5.331], [3.391, 5.088, 11.648], [2.332, 10.058, 11.978], [9.624, 9.378, 10.198], [4.371, 8.251, 10.224], [1.729, 6.259, 13.88], [2.064, 4.099, 7.668], [3.674, 9.489, 9.412], [3.042, 6.988, 14.557], [1.741, 9.798, 5.695], [9.86, 4.833, 9.978], [8.673, 8.107, 7.137], [3.147, 9.31, 7.893], [1.068, 5.05, 14.698], [5.543, 8.257, 12.982], [8.312, 9.137, 11.165], [3.262, 2.797, 5.629], [2.335, 5.307, 8.739], [7.355, 8.035, 10.41], [7.467, 0.006, 11.39], [6.928, 1.53, 11.342], [8.974, 8.645, 12.535], [0.245, 10.005, 6.229], [4.76, 2.414, 24.75], [8.364, 3.338, 20.734], [5.923, 3.78, 18.89], [2.318, 2.414, 24.81], [1.031, 0.719, 20.477], [3.467, 4.163, 24.385], [9.968, 7.663, 22.796], [2.079, 6.888, 19.768], [0.879, 5.912, 23.286], [10.008, 9.418, 24.746], [7.856, 2.887, 15.186], [5.731, 2.345, 21.065], [3.606, 5.924, 20.698], [5.734, 9.329, 21.175], [10.232, 3.825, 11.229], [10.008, 2.418, 24.748], [7.566, 2.415, 24.803], [3.466, 0.663, 24.384], [7.247, 0.666, 22.985], [8.867, 6.076, 19.994], [8.713, 4.165, 24.377], [4.816, 4.304, 20.643], [2.318, 9.412, 24.809], [0.881, 2.415, 23.28], [9.97, 0.671, 22.792], [1.448, 1.31, 16.872], [4.841, 0.521, 20.62], [5.571, 7.181, 18.599], [10.334, 4.56, 18.611], [1.775, 3.271, 17.408], [3.467, 7.662, 24.386], [8.816, 0.958, 19.323], [10.013, 4.346, 20.567], [6.129, 5.916, 23.276], [7.243, 4.166, 22.986], [8.714, 7.664, 24.378], [5.697, 7.992, 16.215], [9.851, 4.095, 15.0], [4.72, 0.666, 22.798], [6.217, 0.526, 19.06], [7.567, 5.916, 24.802], [4.76, 9.418, 24.756], [9.668, 7.796, 20.735], [4.718, 7.669, 22.799], [5.006, 7.53, 20.599], [8.716, 0.666, 24.376], [1.995, 0.664, 22.994], [0.882, 9.413, 23.279], [0.809, 6.03, 21.167], [7.334, 2.297, 19.557], [2.758, 1.739, 15.163], [6.129, 2.415, 23.277], [8.241, 8.865, 19.991], [3.297, 3.676, 19.361], [2.983, 0.776, 20.384], [1.993, 4.166, 22.999], [2.32, 5.913, 24.816], [4.763, 5.916, 24.752], [11.154, 9.331, 21.152], [7.568, 9.416, 24.804], [6.054, 5.812, 21.13], [3.356, 8.366, 19.902], [9.965, 4.171, 22.793], [4.716, 4.169, 22.796], [10.008, 5.914, 24.757], [0.88, 0.744, 18.573], [1.995, 7.659, 22.997], [7.981, 9.994, 18.432], [6.129, 9.416, 23.28], [9.599, 6.263, 17.902], [11.193, 2.582, 21.113], [7.245, 7.666, 22.987], [3.988, 4.262, 17.014], [3.225, 8.764, 12.491], [8.378, 2.018, 16.331], [8.878, 4.565, 13.205], [9.949, 2.236, 16.247], [6.328, 7.082, 17.282], [7.91, 0.609, 16.462], [2.812, 4.206, 18.003], [7.778, 7.501, 17.536], [10.551, 8.93, 16.265], [9.087, 5.298, 16.234], [7.797, 2.818, 17.573], [9.621, 9.436, 17.341], [4.368, -0.178, 15.099], [4.47, 8.393, 14.652], [5.927, 3.712, 16.881], [1.312, 9.798, 16.197], [10.122, 2.469, 13.352], [10.739, 7.428, 16.441], [3.472, 0.823, 17.266], [3.981, 1.14, 15.848], [9.872, 9.196, 14.853], [10.806, 7.571, 19.043], [6.333, 5.673, 16.687], [2.317, 5.655, 18.179], [9.329, 3.329, 12.417], [5.217, 2.042, 15.875]]}, "run_times": ["melt and quench of 2 cells with the learned potential PET-MAD, 64 runs (171 atoms): 2,041 to 5,690 s each on 4 vCPUs (AMD EPYC, Intel Xeon).", "r²SCAN relaxation, 128 runs (171 atoms): 149 to 889 s each on 16 vCPUs (AMD EPYC, Intel Xeon).", "HSE06 single point, 4 runs (171 atoms): 454 to 640 s each on 16 vCPUs (AMD EPYC, Intel Xeon)."]}